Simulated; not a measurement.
{"formula": "CeAm2N3", "space_group": "Immm", "property": "optical response and colour of a metal", "method": {"name": "r²SCAN", "program": "dft", "known_error": "In our tests on 21 metals, its reflectance near 633 nm missed the measured one by 4 percentage points in the median, but by 19 to 28 in copper, TiN and AuAl₂, and in an earlier test by 38 in VN."}, "notes": ["The spectrum is that of independent particles, without local fields or spin–orbit coupling. The free electrons' damping isn't calculated, but taken as 0.1 eV. The transitions between bands are smeared by 0.1 eV, and their lifetimes, which would smooth peaks and dips, are left out.", "A reflectance is a flat surface's at normal incidence, and the colour is that of its mirror reflection in daylight. They and ε are means over polarisations. The film is free-standing and has that mean ε, and the sunlight is AM1.5G. The sphere is far smaller than the wavelength, and a value for a range is a mean over photon energy. The dip is the lowest clear local minimum from 390 to 750 nm, and its place is only rough.", "These are the figures of the magnetic order that is given, and can change much with that order. The plasma energy and colour can be far off if the moments are false. Correlation, which makes the electrons of a narrow f band heavier, is left out, so the real plasma energies are probably lower. r²SCAN misplaces the f levels of Ce and Am, so the transitions from or to them are unreliable.", "The lowest plasmon is taken as the first energy at which ε₁ rises through zero with an ε₂ under 2, or under 5 if that zero is sharp. The strongest peak of energy loss can lie far higher. Over 8 eV ε₁ often grazes zero, so the plasmon can be many eV wide, and another zero could have counted. Its energy hasn't been tested against measurement.", "The remaining notes are on the crystal's structure and ground state.", "Nearly all the compounds of Am from which the hull is built are copies of like elements' compounds, so a missing competing phase is likelier than usual.", "r²SCAN leaves the 4f electron of trivalent Ce at the Fermi level, which can make an insulator a metal. A partly filled 4f shell has several states in r²SCAN, and a calculation can end in one that is up to 0.1 eV per atom above the lowest.", "A partly filled 5f shell has several states in r²SCAN, and a calculation can end in one that is up to 0.1 eV per atom above the lowest, with another gap and another ranking of the magnetic orders. In our tests, r²SCAN's volumes for metals with moments on americium ran from 4 to 15% too large. In our tests against measurement, r²SCAN bound trivalent americium too weakly, by about 0.8 eV for each Am atom, and tetravalent by 0.4. So it can make americium divalent where it really isn't.", "The ground state's moments on americium are the spins alone, without the orbital moments that spin–orbit coupling brings. In trivalent americium, the usual kind, the orbital moment cancels the spin, so americium may really have no moment.", "DFT can miss strong correlation in the 5f bands of americium, so the real states at the Fermi level may be quite different.", "r²SCAN can give a metal moments that are too large, or that the real one lacks, and can choose the wrong order."], "caution": "The crystal's structure or ground state is in some doubt; see the notes after the results.", "structure": {"cell": {"a": 3.568, "b": 5.035, "c": 10.658}, "sites": [["Ce", "2a", 0, 0, 0], ["Am", "4i", 0, 0, 0.3321], ["N", "2d", 0.5, 0, 0.5], ["N", "4j", 0.5, 0, 0.1624]], "relaxed_in": "r²SCAN", "starting_structure": "a guess, made by putting other elements into another crystal's structure, with its cell estimated from like compounds, by learned potentials and a fit to DFT's volumes"}, "values": {"unscreened_plasma_energy_of_free_electrons_eV": 1.7, "least_unscreened_plasma_energy_over_polarisations_eV": 1.06, "polarisation_of_plasmon_and_onset": "along b", "lowest_plasmon_eV": 13.58, "interband_onset_eV": null, "reflectance_percent": {"450 nm": 34, "550 nm": 26, "633 nm": 24, "650 nm": 23}, "permittivity_at_633_nm": {"ε1": 5.0, "ε2": 4.8}, "dip_in_reflectance": {"wavelength_nm": 660, "reflectance_percent": 23}, "interband_ε2": {"0.5 eV": 31, "0.75 eV": 21, "1 eV": 21, "1.25 eV": 12, "1.5 eV": 7.8, "2 eV": 4.8, "3 eV": 7.7, "5 eV": 4.0}, "colour_CIELAB": {"L*": 58, "a*": 0, "b*": -9, "C*": 9}, "sunlight_absorbed_by_an_opaque_piece_percent": 63, "daylight_through_a_10_nm_film_percent": 57, "width_of_hyperbolic_range_eV": 0.0, "absorption_of_a_small_sphere_in_water_um2_per_um3": {"400 to 700 nm": 12, "700 to 1350 nm": 12}, "mean_interband_ε2_from_800_to_2500_nm": 18}, "ground_state": {"method": "r²SCAN", "program": "dft", "energy_above_hull_meV_per_atom": 8, "magnetic_order": "ferromagnetic"}, "notes_on_the_results": {"notes": ["The free electrons' plasma energy is 1.70 eV (1.7 along a, 2.1 along b and 1.1 along c). The plasmon is given for light polarised along b, where the crystal conducts best. That polarisation's ε₁ first rises through zero at 0.53 eV, but with an ε₂ of 23 that is too damped to count as a plasmon. The lowest zero that is sharp, or has little loss, is the plasmon at 13.58 eV.", "Up to 8 eV, the mean ε₂ of the transitions between bands has a local peak of 8.9 at 2.8 eV. For light polarised along b, the ε₂ of the transitions between bands is already over 1 at 0.3 eV, the lowest energy that is looked at, so no onset is given. A clear window, in which it stays under 1 just above the plasmon, is looked for only where the plasmon lies under 5 eV.", "At 633 nm, depending on the polarisation, it reflects 24% along a, 19% along b and 27% along c, a contrast of 8 points.", "Between 0.5 and 5 eV, a small sphere of it in water absorbs with its most prominent peak at 4.60 eV, where its cross-section for each volume is 44 μm² per μm³ and ε is 1.7 + 5.0i for the polarisation that absorbs most. The sphere's plasmon needs ε₁ near −3.5 and a small ε₂.", "From 1.27 eV to 1.71 eV, ε₁ is negative for one polarisation and positive for another, and that is the widest of several such stretches. But to count as hyperbolic it has to be larger in size than ε₂ in both, and no such range is 0.05 eV wide. Within that stretch it comes nearest at 1.56 eV, where ε is 2.8 + 7.7i along a, −3.4 + 7.1i along b and 2.7 + 5.4i along c.", "The remaining notes are on the crystal's structure and ground state.", "Spin–orbit coupling takes the ground state's density of states at the Fermi level from 0.89 to 1.21 per eV per atom. So large a change may come from a sharp peak, and is then unreliable."]}, "run_times": {"this_property": ["r²SCAN single point with independent-particle optics (6 atoms, 960 k-points, 66 empty bands, k·p interpolation between the k-points, spin-polarised): 54 min on 4 vCPUs (Intel Xeon)."]}}